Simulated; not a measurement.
{"formula": "La2GeI2", "space_group": "R-3m", "property": "Seebeck coefficient against doping and temperature", "of": {"carriers": "holes"}, "method": {"name": "Boltzmann equation at a constant relaxation time, on HSE06's bands with spin–orbit coupling, as our own script fitted them to its levels and r²SCAN's", "program": "The DFT code and BoltzTraP2 26.3.1", "known_error": "In our tests on 16 doped crystals with gaps under 1 eV in r²SCAN, it missed 66 measured coefficients by 20 μV/K in the median, and nine in ten by under 70. Our checks add no k-points between the lines that a note describes, so a value can occasionally be off by several times what they show, above all where many bands cross near an edge, as in a supercell."}, "notes": ["The undoped values hang on the gap, and the coefficient above all on the assumption that electrons and holes have the same relaxation time. At 300 K they hold only for a perfect crystal, since a real one's defects can outnumber so few carriers.", "Each mass is that of one parabolic band with as many holes and the same conductivity or Seebeck coefficient. Those are of the holes alone, and count the undoped crystal's own among them.", "While one sign of carrier conducts, the coefficient depends on how the relaxation time changes with energy, and not on its length. The second set of values has scattering in proportion to the density of states, which in doped crystals missed measurements by more, nearly always falling short, and sometimes had the wrong sign.", "Doping only moves the Fermi level in the static crystal's bands, which is crude at 10²¹ per cm³. Phonon drag and polarons are left out, and whether the crystal can be so doped or so heated isn't calculated."], "caution": "Some of these results are doubtful; see the notes after them.", "structure": {"cell": {"a": 4.47, "c": 32.493}, "sites": [["La", "6c", 0, 0, 0.3851], ["Ge", "3a", 0, 0, 0], ["I", "6c", 0, 0, 0.2183]], "relaxed_in": "r²SCAN+rVV10", "starting_structure": "a measured one from the Crystallography Open Database"}, "values": {"net_doping_per_cm3": [1e+18, 1e+19, 1e+20, 1e+21], "seebeck_coefficient_microvolt_per_K": {"300 K": [530, 338, 185, 136], "600 K": [160, 515, 340, 175], "900 K": [-216, 15, 365, 192]}, "seebeck_coefficient_with_scattering_by_density_of_states_microvolt_per_K": {"300 K": [430, 236, 75, 56], "600 K": [22, 367, 199, 115], "900 K": [-344, -200, 254, 152]}, "seebeck_coefficient_by_axis_microvolt_per_K": {"a": {"300 K": [532, 339, 186, 137], "600 K": [153, 516, 342, 176], "900 K": [-219, 11, 366, 193]}, "c": {"300 K": [488, 296, 155, 71], "600 K": [558, 450, 265, 95], "900 K": [null, 384, 312, 128]}}, "conductivity_over_relaxation_time_1e18_per_ohm_m_s": {"300 K": [0.025, 0.25, 2.1, 20], "600 K": [0.039, 0.2, 2.0, 19], "900 K": [0.58, 0.51, 1.9, 18]}, "conductivity_over_relaxation_time_by_axis_1e18_per_ohm_m_s": {"a": {"300 K": [0.036, 0.35, 3.0, 29], "600 K": [0.058, 0.3, 2.9, 28], "900 K": [0.87, 0.76, 2.8, 26]}, "c": {"300 K": [0.0031, 0.03, 0.2, 1.5], "600 K": [0.002, 0.015, 0.14, 0.96], "900 K": [null, 0.015, 0.096, 0.7]}}, "undoped_seebeck_coefficient_microvolt_per_K": {"300 K": -586, "600 K": -339, "900 K": -237}, "undoped_seebeck_coefficient_with_scattering_by_density_of_states_microvolt_per_K": {"300 K": -168, "600 K": -401, "900 K": -354}, "undoped_seebeck_coefficient_by_axis_microvolt_per_K": {"a": {"300 K": -604, "600 K": -345, "900 K": -240}, "c": {"300 K": 672, "600 K": null, "900 K": null}}, "undoped_conductivity_over_relaxation_time_1e18_per_ohm_m_s": {"300 K": 4.1e-05, "600 K": 0.045, "900 K": 0.6}, "undoped_conductivity_over_relaxation_time_by_axis_1e18_per_ohm_m_s": {"a": {"300 K": 6.1e-05, "600 K": 0.066, "900 K": 0.89}, "c": {"300 K": 1.7e-06, "600 K": null, "900 K": null}}, "undoped_carriers_of_each_sign_per_cm3": {"300 K": 440000000000000.0, "600 K": 5.3e+17, "900 K": 7.7e+18}, "fermi_level_below_the_valence_band_top_eV": {"300 K": [-0.09, -0.03, 0.05, 0.16], "600 K": [-0.25, -0.15, -0.02, 0.13], "900 K": [-0.31, -0.27, -0.11, 0.09]}, "conductivity_mass_in_electron_masses": {"300 K": [1.1, 1.1, 1.4, 1.4], "600 K": [1.4, 1.4, 1.4, 1.5], "900 K": [1.5, 1.5, 1.5, 1.6]}, "seebeck_mass_in_electron_masses": {"300 K": [1.3, 1.4, 1.8, 5.3], "600 K": [3.0, 3.0, 3.2, 3.8], "900 K": [3.1, 3.1, 3.1, 3.0]}, "highest_power_factor_over_relaxation_time_1e10_W_per_m_K2_s": {"300 K": 36, "600 K": 59, "900 K": 65}, "doping_at_that_power_factor_per_cm3": {"300 K": 1e+21, "600 K": 1e+21, "900 K": 1e+21}, "seebeck_coefficient_at_that_power_factor_microvolt_per_K": {"300 K": 136, "600 K": 175, "900 K": 192}, "gap_of_these_bands_eV": 0.6}, "ground_state": {"method": "r²SCAN+rVV10", "program": "dft", "energy_above_hull_meV_per_atom": 0, "magnetic_order": "none"}, "notes_on_the_results": {"notes": ["The bands are r²SCAN's, corrected by a fit to HSE06's own levels at 38 k-points. Near the edges the fit misses a point that is left out of it by about 1 meV, on average.", "The bands have a gap of 0.60 eV, against a gap of 0.54 eV in r²SCAN with spin–orbit coupling. HSE06 places f bands only roughly, so these results would be unreliable if the narrow f bands of La lay near a band edge, which this calculation doesn't tell.", "Within 0.3 eV of their top, the valence bands have maxima at Γ (one valley), at Γ (one valley, 0.13 eV lower) and at the zone-boundary point k = (0.5, 0, 0.5) (3 valleys, 0.14 eV lower). Here k is in the reciprocal axes of the conventional cell. Valleys with a barrier of under 15 meV between them count as one. Where two bands cross, the interpolation can make the crossing look like a valley.", "The sums count the calculated bands' states within 1.2 eV of the band edges, with BoltzTraP2's limit on the Fermi function's argument (fd._FD_XMAX) set to 60. For the second set, our script finds the mean squared velocity at each energy in bins of 0.005 meV, on up to eight randomly shifted k-meshes.", "BoltzTraP2 interpolated the bands from 1,187 k-points that symmetry leaves distinct, and misses further points near the edges by about 1 meV. The crystal's lattice planes lie up to 10.8 Å apart, so each k-point near a band edge was put on a line of 16 across the zone, at right angles to those planes. As a check, the sums were repeated with lines of half as many, and with a Fourier series that is smoother from one line to the next, each time with other random shifts. That changes the given tables of Seebeck coefficients and conductivities by 2% or less, with a coefficient's size taken as at least 86 μV/K and at most 500. The values along an axis are null wherever it conducts under 2% as well as the best, since the fit's errors of a few meV can exceed the bands' own dispersion along it.", "The undoped crystal's own electrons and holes change the coefficient by 10 μV/K or more up to 10¹⁹ per cm³ at 600 K and up to 10²⁰ at 900 K, and the second set's often at heavier doping and lower temperature too. Those values, of which some even have their sign reversed, hang on the gap, and on giving electrons and holes the same relaxation time.", "The values without an axis are for grains of all orientations side by side. It can conduct under 5% as well along c as it does at best, so the coefficient there is of little use, and a few carriers of the other sign can set it.", "The highest power factor is sought among the dopings of 10¹⁷ to 10²¹ per cm³ that give the coefficient the carriers' own sign, and leave the Fermi level within 0.5 eV of the gap. At 300, 600 and 900 K it is still rising at one of those limits.", "The remaining notes are on the crystal's structure and ground state.", "At its size, the gap in r²SCAN+rVV10 is typically 20 to 40% too narrow, by our tests, and can be under half the real one."]}, "run_times": {"this_property": ["r²SCAN single point, 2 runs (5 atoms): 6 s (50 k-points) and 8 s (338 k-points) on 4 vCPUs (AMD EPYC).", "r²SCAN single point with band energies, 2 runs (5 atoms, 121 k-points): 9 s (bands at 95 k-points) and 9 s (bands at 34 k-points) on 4 vCPUs (AMD EPYC).", "r²SCAN+SOC single point with band energies, 4 runs (5 atoms, 98 k-points): from 10 s (bands at 42 k-points) to 39 s (bands at 143 k-points) on 16 vCPUs (Intel Xeon), summing to 90 s.", "r²SCAN+SOC single point with band energies, 3 runs (5 atoms, 98 k-points): from 22 s (bands at 8 k-points) to 30 s (bands at 18 k-points) on 4 vCPUs (Intel Xeon), summing to 82 s.", "Gaussian-process model of a hybrid's correction to the bands, 3 runs: 1 to 2 s each on 4 vCPUs (AMD EPYC), summing to 5 s.", "HSE06+SOC single point with band energies, 2 runs (5 atoms, 49 k-points, light settings): 2.3 min (bands at 18 k-points) and 2.3 min (bands at 12 k-points) on 16 vCPUs (Intel Xeon).", "r²SCAN+SOC single point with band energies, 5 runs (5 atoms, 98 k-points): from 37 s (bands at 161 k-points) to 41 s (bands at 162 k-points) on 16 vCPUs (Intel Xeon), summing to 3.2 min.", "BoltzTraP2, band interpolation and Boltzmann transport, 3 runs (5 atoms, 4 bands): from 9 s (599 irreducible k-points) to 17 s (1,187 irreducible k-points) on 4 vCPUs (AMD EPYC), summing to 38 s.", "BoltzTraP2, band interpolation and search for valleys (5 atoms, 4 bands, 387 irreducible k-points): 4 s on 4 vCPUs (AMD EPYC).", "Together these used 2.7 vCPU-hours."]}}